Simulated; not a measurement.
{"material": "amorphous InGaZnO₄", "defect": "O vacancy", "method": "These results are calculated by density functional theory, in the hybrid HSE06 unless a key names another functional. The film is modelled by 6 periodic cells, with no surface, which were chosen from 8 for a low energy and a wide gap. First the learned potential PET-MAD-S 1.6 quenched them from the melt at about 60 K/ps, with springs to keep hot anions from pairing. r²SCAN then aged each by keeping whichever of over 100 local disturbances lowered it, and r²SCAN+rVV10 relaxed it to zero stress. Plain r²SCAN then relaxed its atoms once more. Each site is a random O atom of a cell. The film only relaxes about the defect, and isn't melted or annealed with it. The search can move the defect by a bond or more, and to another place at each charge. Our plane-wave PAW DFT code relaxed each charge at fixed volume and spin, first in r²SCAN (500 eV) from distorted starts and from the neighbouring charges' structures, and then in HSE06 (450 eV) from the best of those, at the k-point (¼, ¼, ¼), with Γ too for the band edges. Spin–orbit coupling and zero-point motion are left out. Charged cells have Kumagai and Oba's correction, and vertical levels that of Gake et al., both in our own code, with the film's dielectric constants from perturbation theory in r²SCAN, at Γ in one to three of its cells.", "known_error": "In our tests, mostly on vacancies, H and main-group guests in oxides and nitrides, a site's thermodynamic level in HSE06 moved by 0.05 eV in VASP at the same structures (root mean square), by 0.2 in a cell four times as large, and by 0.2 with 60% more starts, which moved a mean of six sites by 0.1. Most hardly moved, and a few by 1 eV or more. Those starts moved HSE06's vertical levels by 0.4 eV, and formation energies in both HSE06 and r²SCAN by 0.2, apart from two sites in Si₃N₄. Where we compared them, HSE06's gaps of such cells lay from about 1.5 eV under measured ones (SiO₂ and AlN) to about 1 over (Nb₂O₅), so whether a level near an edge is in a real film's gap isn't settled.", "check_against_measurements": "In HSE06, eleven vertical levels in amorphous oxides were 0.9 eV from measured absorption, photoemission and detrapping energies (root mean square), which misses our bar of 0.6, though an absorption also has the attraction that these leave out. The error in a change was 1.2 eV, against 2.1 for predicting none. HSE06's thermodynamic levels in two silicate glasses failed against redox potentials in melts: under 80% of pairs were in order, and changes were worse than predicting none. A melt compensates each charge and these cells don't, and the errors follow the defect's charge, by about 1 eV for each unit.", "definitions": "A level is the Fermi level at which two relaxed charges are equal in energy, whatever barrier lies between them. A vertical level keeps the atoms of its first charge, and has no attraction between electron and hole. Each method's edges are its own highest filled and lowest empty levels of the same cell with nothing added. They can be tail states, and they and the film's own traps can lie on the miscoordinated atoms that a fast quench leaves. U is the level at which a charge gains an electron less that at which it loses one. It is given only at sites where every carrier is on or beside the defect, so its mean needn't be the difference of the mean levels. A carrier counts as spread if under about half of it lies in a sphere of 15 atoms' volume. So small a cell can't hold a shallow, hydrogen-like state. A state with no unpaired electron is spin-restricted. Each method has its own state of each charge, which is the lowest that it found, except that one with a spread carrier has to be 0.7 eV lower to count, and one with a carrier trapped elsewhere 0.5 eV. Charges that weren't tried can be lower, as the film itself can trap further carriers. A bond is any contact within 0.45 Å of the covalent radii's sum that no third atom bridges at over 80°. Formation energies have the Fermi level at the method's own valence edge, and exchange atoms with O₂ molecules. They leave out what the glass itself gained, where undoing the defect shows a gain. That as first relaxed is of the vacancy where it was made, with no search. An atom's spin or share is that in its Voronoi cell.", "charges_tried": ["+2", "+1", "0", "−1", "−2"], "site": "5 of 12", "place_angstrom": [2.48, 11.25, 4.87], "bonds_of_the_O_that_was_there_in_r2scan": "Ga at 1.90, Ga at 1.92, Zn at 2.13, In at 2.25 Å", "the_host_cells_atoms_by_number_of_bonds_in_r2scan": {"Ga": {"4": 8, "5": 6, "6": 1}, "In": {"5": 9, "6": 6}, "O": {"3": 26, "4": 33, "5": 1}, "Zn": {"4": 9, "5": 6}}, "structure_before_relaxing_made_from_the_r2scan_host": {"lattice_angstrom": [[10.6, -0.059, 0.395], [-0.066, 11.175, 0.141], [0.393, 0.138, 10.858]], "positions_angstrom": {"Ga1": [1.38, 1.58, 4.5], "Ga2": [7.53, 7.0, 7.79], "Ga3": [9.62, 3.79, 11.62], "Ga4": [6.83, 8.03, 1.94], "Ga5": [9.24, 5.79, 5.77], "Ga6": [1.79, 3.6, 10.09], "Ga7": [7.7, 9.01, 9.91], "Ga8": [8.9, 9.95, 2.84], "Ga9": [10.63, 9.94, 10.48], "Ga10": [6.16, 10.02, 4.34], "Ga11": [10.18, 0.3, 7.82], "Ga12": [4.55, 5.73, 8.02], "Ga13": [0.6, 0.94, 1.08], "Ga14": [3.79, 7.86, 2.95], "Ga15": [2.96, 10.73, 3.1], "In16": [4.74, 8.88, 8.29], "In17": [4.04, 1.18, 6.01], "In18": [5.61, 6.95, 5.17], "In19": [6.97, 5.19, 2.85], "In20": [2.23, 6.42, 6.03], "In21": [8.05, 1.34, 9.71], "In22": [6.56, 4.03, 5.97], "In23": [4.73, 2.64, 8.94], "In24": [10.04, 5.07, 8.82], "In25": [2.7, 0.05, 8.93], "In26": [8.59, 1.82, 3.44], "In27": [10.65, 8.45, 7.77], "In28": [0.81, 7.82, 3.64], "In29": [9.82, 7.12, 0.9], "In30": [0.23, 4.5, 3.02], "O31": [0.6, 2.84, 11.37], "O32": [8.21, 6.08, 9.19], "O33": [2.21, 4.14, 2.46], "O34": [0.51, 6.43, 2.05], "O35": [0.88, 3.6, 8.49], "O36": [1.32, 8.24, 10.39], "O37": [10.33, 5.34, 10.89], "O38": [8.12, 6.76, 2.06], "O39": [5.58, 7.15, 3.04], "O40": [2.74, 2.77, 5.14], "O41": [0.54, 1.57, 6.31], "O42": [2.83, 6.67, 3.99], "O43": [5.39, 4.55, 9.18], "O44": [3.86, 10.44, 7.25], "O45": [8.47, 1.33, 7.61], "O46": [1.84, 1.09, 2.49], "O47": [6.68, 8.7, 5.5], "O48": [3.15, 2.37, 10.46], "O49": [8.86, 3.96, 2.55], "O50": [7.97, 11.05, 4.67], "O51": [1.2, -0.35, -0.07], "O52": [6.78, 8.56, 8.34], "O53": [3.13, 1.77, 7.86], "O54": [9.65, 8.81, 4.06], "O55": [5.58, 0.54, 4.77], "O56": [8.51, 3.34, 10.25], "O57": [6.19, 5.92, 7.02], "O58": [2.16, 9.14, 2.52], "O59": [5.65, 2.38, 6.96], "O60": [4.06, 10.01, 10.06], "O61": [4.07, 7.58, 6.56], "O62": [4.29, 9.35, 4.07], "O63": [10.51, 2.56, 4.36], "O64": [3.48, 7.29, 1.2], "O65": [7.12, 10.67, 10.28], "O66": [7.86, 2.65, 5.19], "O67": [10.95, 5.73, 5.14], "O68": [5.98, 4.92, 0.96], "O69": [9.68, 0.44, 2.34], "O70": [9.35, 9.18, 1.2], "O71": [4.34, 11.2, 1.99], "O72": [1.4, 8.38, 5.66], "O73": [4.21, 7.08, 9.25], "O74": [0.95, 6.62, 7.83], "O75": [9.0, 7.33, 6.73], "O76": [7.11, 1.85, 1.99], "O77": [5.32, 4.84, 4.45], "O78": [6.61, 8.07, 11.09], "O79": [1.01, 10.21, 8.31], "O80": [9.51, 10.02, 7.08], "O81": [9.87, 11.61, 9.85], "O82": [7.02, 9.69, 2.68], "O83": [9.47, 8.56, 9.65], "O84": [2.6, 5.19, 10.42], "O85": [4.55, 2.83, 2.53], "O86": [6.02, 1.85, 10.33], "O87": [9.13, 4.42, 7.02], "O88": [7.72, 5.6, 4.8], "O89": [3.25, 4.88, 7.04], "Zn90": [2.38, 8.95, 0.52], "Zn91": [7.26, 0.97, 6.08], "Zn92": [7.14, 4.77, 10.0], "Zn93": [3.66, 4.05, 3.83], "Zn94": [3.07, 9.4, 5.75], "Zn95": [8.57, 9.28, 5.63], "Zn96": [1.99, 3.18, 6.99], "Zn97": [5.28, 6.62, 10.97], "Zn98": [5.12, -0.26, 0.12], "Zn99": [5.55, 1.21, 2.92], "Zn100": [2.28, 5.76, 1.36], "Zn101": [5.82, 2.95, 1.01], "Zn102": [2.97, 2.49, 1.53], "Zn103": [9.54, 2.65, 6.36], "Zn104": [2.14, 6.77, 9.43]}}, "gap_in_hse06_ev": 2.5, "gap_in_r2scan_ev": 1.34, "levels": [{"charges": "+2/+1", "above_valence_edge_in_hse06_ev": null, "below_conduction_edge_in_hse06_ev": null, "notes_on_hse06": ["Here there is no value, as a carrier is spread over the cell at charge +1."]}, {"charges": "+1/0", "above_valence_edge_in_hse06_ev": null, "below_conduction_edge_in_hse06_ev": null, "notes_on_hse06": ["Here there is no value, as a carrier is spread over the cell at charge +1."]}, {"charges": "0/−1", "above_valence_edge_in_hse06_ev": null, "below_conduction_edge_in_hse06_ev": null, "notes_on_hse06": ["Here there is no value, as a carrier is spread over the cell at charge −1."]}, {"charges": "−1/−2", "above_valence_edge_in_hse06_ev": null, "below_conduction_edge_in_hse06_ev": null, "notes_on_hse06": ["Here there is no value, as a carrier is spread over the cell at charge −1 and −2."]}, {"charges": "+2/0", "above_valence_edge_in_hse06_ev": 2.55, "below_conduction_edge_in_hse06_ev": -0.05, "above_valence_edge_in_r2scan_ev": 1.65, "notes_on_hse06": ["Here it lies above the conduction edge, so charge 0 is at best metastable."]}], "vertical_levels": [{"from_charge": "0", "to_charge": "+1", "above_valence_edge_in_hse06_ev": 1.25, "below_conduction_edge_in_hse06_ev": 1.26}], "neutral_formation_energy_as_first_relaxed_in_hse06_ev": 4.5, "neutral_formation_energy_as_first_relaxed_in_r2scan_ev": 4.65, "states_in_hse06": [{"charge": "+2", "unpaired_electrons": 0, "lowest_of_the_charges_tried_at_fermi_levels": "throughout the gap", "formation_energy_in_hse06_ev": -0.61, "formation_energy_in_r2scan_ev": 1.35, "correction_included_in_hse06_ev": 0.35, "unpaired_electrons_tried_in_either_method": [0], "starts": {"HSE06": 1, "r²SCAN": 6}, "largest_force_ev_per_angstrom": 0.025, "relaxed_positions_of_atoms_that_moved_over_0.15_angstrom": {"Ga1": [1.34, 1.8, 4.46], "Ga10": [5.92, 9.91, 4.49], "Ga13": [0.56, 0.87, 1.34], "Ga14": [3.71, 7.66, 2.94], "Ga15": [3.2, 10.61, 3.08], "In17": [4.22, 1.18, 6.04], "In18": [5.32, 6.78, 5.12], "In21": [8.16, 1.36, 9.83], "In25": [2.61, 0.24, 9.18], "In26": [8.56, 2.07, 3.44], "In28": [0.61, 8.01, 3.64], "In30": [0.22, 4.66, 3.01], "O40": [2.86, 2.64, 5.13], "O41": [0.64, 1.5, 6.21], "O42": [3.25, 6.38, 4.21], "O44": [4.02, 10.39, 6.98], "O45": [8.69, 1.47, 7.77], "O46": [1.86, 0.88, 2.85], "O47": [6.49, 8.44, 5.47], "O50": [7.26, 10.98, 5.19], "O51": [1.19, -0.35, 0.13], "O54": [9.49, 8.99, 4.19], "O55": [4.62, 0.32, 4.21], "O59": [5.78, 2.3, 6.93], "O61": [3.95, 7.5, 6.7], "O62": [4.16, 9.13, 4.06], "O63": [10.51, 2.78, 4.37], "O65": [7.18, 10.69, 10.11], "O66": [7.96, 2.54, 5.3], "O67": [11.0, 5.9, 5.1], "O69": [9.65, 0.47, 2.69], "O71": [4.26, 11.09, 1.71], "O77": [5.47, 4.7, 4.35], "O82": [6.94, 9.76, 2.81], "O85": [4.53, 2.79, 2.38], "O87": [9.3, 4.48, 7.01], "O88": [7.9, 5.43, 4.75], "Zn91": [7.37, 1.01, 6.47], "Zn94": [3.14, 9.17, 5.81], "Zn95": [8.32, 9.3, 5.78], "Zn98": [5.16, -0.33, -0.09], "Zn99": [5.52, 1.09, 2.65]}}, {"charge": "+1", "unpaired_electrons": 1, "carriers": "some spread over the cell", "atoms_with_most_spin": [{"atom": "Ga1", "spin": 0.03, "from_where_the_vacancy_was_made_angstrom": 2.1, "bonds": "O at 1.83, O at 1.86, O at 1.92, O at 1.93 Å"}], "unpaired_electrons_tried_in_either_method": [1], "starts": {"HSE06": 3, "r²SCAN": 19}, "largest_force_ev_per_angstrom": 0.021, "relaxed_positions_of_atoms_that_moved_over_0.15_angstrom": {"Ga1": [1.34, 1.78, 4.46], "Ga10": [5.93, 9.93, 4.48], "Ga13": [0.57, 0.88, 1.32], "Ga14": [3.7, 7.66, 2.94], "Ga15": [3.2, 10.61, 3.09], "In17": [4.21, 1.19, 6.04], "In18": [5.32, 6.79, 5.12], "In21": [8.16, 1.36, 9.83], "In25": [2.62, 0.23, 9.16], "In26": [8.57, 2.07, 3.44], "In28": [0.62, 8.01, 3.64], "In30": [0.23, 4.65, 3.02], "O40": [2.85, 2.65, 5.12], "O41": [0.63, 1.5, 6.22], "O42": [3.24, 6.38, 4.21], "O44": [4.0, 10.41, 7.0], "O45": [8.68, 1.47, 7.77], "O46": [1.88, 0.89, 2.84], "O47": [6.49, 8.46, 5.47], "O50": [7.29, 10.99, 5.18], "O51": [1.19, -0.36, 0.12], "O54": [9.49, 8.98, 4.19], "O55": [4.67, 0.32, 4.21], "O59": [5.78, 2.3, 6.94], "O61": [3.94, 7.52, 6.69], "O62": [4.16, 9.14, 4.06], "O63": [10.51, 2.76, 4.37], "O65": [7.18, 10.69, 10.13], "O66": [7.96, 2.55, 5.3], "O67": [11.0, 5.9, 5.1], "O69": [9.66, 0.47, 2.68], "O71": [4.27, 11.09, 1.72], "O77": [5.47, 4.71, 4.36], "O82": [6.94, 9.77, 2.8], "O87": [9.29, 4.48, 7.02], "O88": [7.88, 5.45, 4.76], "Zn91": [7.35, 1.01, 6.47], "Zn94": [3.13, 9.19, 5.81], "Zn95": [8.32, 9.3, 5.78], "Zn98": [5.16, -0.32, -0.09], "Zn99": [5.54, 1.09, 2.65]}}, {"charge": "0", "unpaired_electrons": 0, "carriers": "on or beside the defect", "formation_energy_in_hse06_ev": 4.5, "formation_energy_in_r2scan_ev": 4.65, "other_minima": [{"uncorrected_energy_over_this_in_hse06_ev": 0.85, "unpaired_electrons": 2, "carriers": "some away from the defect"}], "unpaired_electrons_tried_in_either_method": [0, 2], "starts": {"HSE06": 2, "r²SCAN": 31}, "largest_force_ev_per_angstrom": 0.028}, {"charge": "−1", "unpaired_electrons": 1, "carriers": "some spread over the cell", "atoms_with_most_spin": [{"atom": "In19", "spin": 0.04, "from_where_the_vacancy_was_made_angstrom": 7.0, "bonds": "O at 2.09, O at 2.13, O at 2.15, O at 2.28, O at 2.33, O at 2.48 Å"}], "unpaired_electrons_tried_in_either_method": [1], "starts": {"HSE06": 3, "r²SCAN": 19}, "largest_force_ev_per_angstrom": 0.039}, {"charge": "−2", "unpaired_electrons": 0, "carriers": "some spread over the cell", "shortest_new_or_shortened_unbridged_contacts_between_the_films_cations": ["Ga1–Zn94 at 2.70 Å", "Ga15–Zn94 at 2.78 Å"], "unpaired_electrons_tried_in_either_method": [0], "starts": {"HSE06": 2, "r²SCAN": 29}, "largest_force_ev_per_angstrom": 0.02, "relaxed_positions_of_atoms_that_moved_over_0.15_angstrom": {"Ga1": [1.41, 1.33, 4.62], "Ga15": [2.99, 10.65, 2.94], "In16": [4.63, 8.86, 8.05], "In17": [4.18, 1.2, 6.06], "O40": [2.81, 2.57, 5.12], "O41": [0.61, 1.59, 6.45], "O44": [3.66, 10.43, 7.06], "O45": [8.58, 1.42, 7.73], "O50": [7.79, 11.12, 4.85], "O55": [5.33, 0.56, 4.51], "O59": [5.79, 2.26, 6.99], "O60": [4.01, 9.96, 9.89], "O61": [4.15, 7.34, 6.57], "O62": [4.18, 9.44, 3.93], "O63": [10.58, 2.43, 4.43], "O71": [4.3, 11.14, 1.77], "Zn91": [7.36, 1.03, 6.26], "Zn93": [3.72, 3.87, 3.84], "Zn94": [2.31, 10.12, 5.58], "Zn98": [5.06, -0.27, -0.1], "Zn99": [5.55, 1.12, 2.68]}}]}